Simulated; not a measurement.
{"formula": "La6IrO12", "space_group": "R-3", "property": "refractive index and optical absorption", "method": {"name": "r²SCAN by independent particles, moved to HSE06's gap, without excitons, local fields, phonons or spin–orbit coupling", "program": "dft", "known_error": "We have no test on magnets, and in our tests on 54 other crystals with direct gaps over 1.2 eV, it missed the refractive index measured below the gap by 3% on average."}, "notes": ["In a magnet one shift for all transitions is crude, and those within an ion's own shell, which colour many such crystals, are missing. If p, d or f levels of Ir form a band edge, spin–orbit coupling mixes them, which can brighten a weak or forbidden transition, though not one that parity forbids. r²SCAN misplaces the f levels of La, so the transitions from or to them are unreliable.", "Spin–orbit coupling, which is left out, may change the gap and this spectrum.", "The onsets share the error of HSE06's gap. In our one test on a magnet of a 4d or 5d metal HSE06's gap was about 2 eV wider than the measured one, and in 44 magnetic insulators of 3d metals it missed by 0.7 eV on average.", "The remaining notes are on the crystal's structure and ground state.", "With spin–orbit coupling a gap in r²SCAN is usually too narrow, so it needn't be nearer the real one than the gap without.", "The magnetic orders were compared without spin–orbit coupling, which is strong on Ir, and can change which is lowest.", "r²SCAN can choose the wrong magnetic order, or give one to a crystal that really has none."], "caution": "The crystal's structure or ground state is in some doubt; see the notes after the results.", "structure": {"cell": {"a": 10.309, "c": 9.925}, "sites": [["La", "18f", 0.0478, 0.2556, 0.6489], ["Ir", "3a", 0, 0, 0], ["O", "18f", 0.0375, 0.2279, 0.405], ["O", "18f", 0.042, 0.1771, 0.8941]], "relaxed_in": "r²SCAN", "starting_structure": "a calculated one from the Alexandria database"}, "values": {"refractive_index_at_long_wavelengths": 2.18, "electronic_permittivity": 4.76, "refractive_index_at_589_nm": 2.35, "refractive_index_at_589_nm_by_polarisation": {"across c": 2.37, "along c": 2.32}, "birefringence_at_long_wavelengths": 0.053, "birefringence_at_589_nm": 0.058, "abbe_number": null, "onset_of_direct_absorption_at_1_per_μm_eV": 2.38, "onset_above_band_gap_eV": 0.04, "onset_of_direct_absorption_at_10_per_μm_eV": 2.94, "direct_absorption_at_589_nm_per_μm": 0, "efficiency_of_an_ideal_solar_cell_0.5_μm_thick_by_direct_absorption_percent": 11.8}, "ground_state": {"method": "r²SCAN", "program": "dft", "energy_above_hull_meV_per_atom": 0, "magnetic_order": "antiferromagnetic"}, "notes_on_the_results": {"notes": ["Every transition is moved up by 1.12 eV, which makes the least direct gap 2.34 eV, as in HSE06. That is also its band gap, to within 0.02 eV.", "The transition across r²SCAN's least direct gap is forbidden or nearly so: its Kane energy 2|p|²/m is under 0.01 eV. No transition at that point up to 3.0 eV higher has a mean Kane energy of 1 eV.", "The polarisations' onsets lie close together: their spread, from where one reaches 1 per μm to where all do, is 0.02 eV.", "Up to 9 eV, the mean ε₂, smoothed, has peaks of 0.56 at 2.5 eV, 5.6 at 3.4 eV, 0.94 at 5.5 eV and 7.2 at 8.5 eV.", "The mean index rises by 0.0488 from 656 to 486 nm, for an Abbe number of 27.8, which doesn't count, since the crystal absorbs at or near those wavelengths.", "Sunlight (AM1.5G) offers 8.4 mA/cm² above the band gap of 2.34 eV, of which a film 500 nm thick on a mirror, with no reflection at its front, absorbs 6.3. With only the radiative loss of a perfect absorber with that gap, a film's efficiency would be 11.8%.", "The remaining notes are on the crystal's structure and ground state.", "The ground state's band edges weren't searched for again with spin–orbit coupling, so its gap with that may be too wide.", "Without a U, the gap in r²SCAN of a compound with moments on an open d shell can be several times too narrow."]}, "run_times": {"this_property": ["HSE06 single point with band energies (38 atoms, 3×3×3 k-mesh, bands at 2 k-points, spin-polarised): 9.2 min on 32 vCPUs (Intel Xeon).", "r²SCAN single point with independent-particle optics, 2 runs (38 atoms, 81 k-points, spin-polarised): 33 s (1 k-point for the optics, 204 empty bands) and 17 min (279 empty bands) on 16 vCPUs (AMD EPYC).", "Together these used 9.7 vCPU-hours."]}}